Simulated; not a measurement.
{"formula": "CaPd5Si2", "space_group": "Immm", "property": "plasma frequency and Fermi velocity", "method": {"name": "r²SCAN", "program": "The DFT code and BoltzTraP2 26.3.1", "known_error": "In our tests on 28 metals, its plasma frequencies missed the measured ones by 13% in the median and were mostly too high, most of all in the magnets Fe and FeSn, at 1.7 and 2.6 times the measured."}, "notes": ["BoltzTraP2 interpolated the bands from 1976 irreducible k-points. The sums over the Fermi surface are at 300 K, without spin–orbit coupling. The plasma frequency is Drude's, unscreened. All electrons are taken to have one mean free path λ, which isn't calculated. Correlations that make electrons heavier are left out."], "structure": {"cell": {"a": 3.852, "b": 6.939, "c": 9.936}, "sites": [["Ca", "2a", 0, 0, 0], ["Pd", "2d", 0.5, 0, 0.5], ["Pd", "8l", 0, 0.199, 0.3481], ["Si", "4j", 0.5, 0, 0.2613]], "relaxed_in": "r²SCAN", "starting_structure": "a calculated one from the Alexandria database"}, "values": {"plasma_frequency_eV": 4.37, "rms_fermi_velocity_1e5_m_per_s": 5.79, "resistivity_times_mean_free_path_1e-16_ohm_m2": 15.9, "lowest_plasma_frequency_eV": 3.29, "highest_plasma_frequency_eV": 5.95, "resistivity_times_mean_free_path_along_best_axis_1e-16_ohm_m2": 9.05, "resistivity_times_mean_free_path_along_worst_axis_1e-16_ohm_m2": 25.9}, "ground_state": {"method": "r²SCAN", "program": "dft", "energy_above_hull_meV_per_atom": 28, "magnetic_order": "none"}, "notes_on_the_results": {"notes": ["The plasma frequency is 5.95 eV along b, 3.34 along c and 3.29 along a, with a root mean square of 4.37. On their own k-mesh, these sums have 0.36 states per eV and atom at the Fermi level.", "The resistivity times λ is 9.05 × 10⁻¹⁶ Ω m² along b, 25.1 along c and 25.9 along a, with a harmonic mean of 15.9."]}, "run_times": {"this_property": ["r²SCAN single point with band energies (8 atoms, 320 k-points, bands at 98 k-points): 22 s on 4 vCPUs (AMD EPYC).", "r²SCAN single point with band energies, 7 runs (8 atoms, 320 k-points): from 11 s (bands at 268 k-points) to 17 s (bands at 988 k-points) on 16 vCPUs (AMD EPYC), summing to 1.7 min.", "BoltzTraP2, band interpolation and Boltzmann transport, 4 runs (8 atoms, 4 bands): from 8 s (98 irreducible k-points) to 20 s (1,976 irreducible k-points) on 4 vCPUs (Intel Xeon), summing to 48 s.", "Together these used 32 vCPU-minutes."]}}